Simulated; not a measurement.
{"film": "amorphous In–Ga–Zn oxide (In:Ga:Zn = 1:4:1)", "defect": "one added H", "method": "Plane-wave PAW DFT in VASP 6.6.1, with the potentials In_d, Ga_d_GW, Zn, O and H, at 450 eV, in a periodic amorphous cell of about 72 metal atoms, made self-consistent at the one k-point (¼, ¼, ¼). Each run begins with a rough one in PBEsol, which in a charged cell gives a BRMIX warning, as it starts from neutral atoms. Every run is a single point at a structure that r²SCAN relaxed in our DFT code, in a cell that a learned potential had quenched. A defect's structure is a minimum from a search about one site. It needn't be the lowest there, nor its charge the stable one. The cell has one defect for about 100 O, and a uniform background cancels any charge. Its O are matched to the perfect film's by the least movement, which also names any vacant site, and a distance from the defect is from the nearest of that site and its H. r²SCAN and LAK are meta-GGAs, and HSE06 is a screened hybrid. A quadrupole coupling, as NMR sees it, is C_Q = eQV_zz/h, where V_zz is the largest principal value in size of the electric field gradient at the nucleus, with the atoms at rest and no spin. η is that tensor's asymmetry, from 0 to 1, and near 1 the sign of C_Q means little. Q is 2.85783 for ²H, −25.58 for ¹⁷O, 772 for ¹¹⁵In, 107 for ⁷¹Ga and 122 for ⁶⁷Zn, in mb (Pyykkö, Mol. Phys. 116, 1328, 2018), the last good to 8%. The cores are frozen, so their polarisation is left out. The atoms described are any H, any hydroxyl's O, the nearest metal to any H on metal and, where electrons are trapped, the nearby metal or pair of metals whose spheres gain most s electrons in r²SCAN. Beside an H, those must also match the metals that hold the electrons in our DFT code. If that leaves no O or no metal, the most changed one is added, which is that within 4 Å whose 1s level the defect moves most, up or down. In, Ga and Zn count as bonded to O within 2.65, 2.35 and 2.5 Å, and to H within 2.45, 2.2 and 2.25, and H to O within 1.3.", "film's_making": "The film is modelled by 8 cubic, periodic and stoichiometric cells of 174 atoms, with no surface and no hydrogen of their own. A learned potential cooled each from a melt, at 10 K/ps from 1,900 to 700 K, at no pressure. r²SCAN relaxed the cells to zero pressure, though a cube keeps a shear stress of about 1 GPa, and aged them: it put a vacancy (neutral, and +2) or a proton at each O, or a hydride beside each metal atom, relaxed, undid that and relaxed again, and kept any form that was over 0.04 eV lower with no O–O or metal–metal bond. A wider search can still find lower ones. A sputtered or ALD film isn't made so, and its structure may differ.", "known_errors": "Against PySCF's r²SCAN with all electrons in 11 small molecules, the gradients at In, Ga and Zn were on average 10 to 12% too small with the usual potentials, and 2 to 4% with semicore ones, which free the next s and p shells. With either they were about 4% too small at O, and 3% too large at H. In four cells of amorphous InGaZnO₄, semicore potentials raised In's by 10%, Ga's by 9% and Zn's by 4%. No value here is corrected for that. In five defects' cells with the usual potentials, a cutoff of 600 eV or four k-points moved an element's in r²SCAN by under 1% on average. No larger cell was tried, and no second code has repeated a film.", "lab_check": "Against seven measured couplings of Zn, Ga and O in crystalline oxides and hydroxides, r²SCAN's median miss was 20%, which misses our bar of 15%, LAK's 20% and HSE06's 18%. r²SCAN's were 20 to 26% too small at three Ga, 43% at the one Zn, and up to 17% too large at three O. With semicore potentials, which we tried afterwards, its median miss was 18%. We found none at In or H, or in a film.", "series": "Quadrupole couplings: added H atoms in amorphous In–Ga–Zn oxide (In:Ga:Zn = 1:4:1)", "cell": {"name": "cell 1, site 78", "atoms_with_no_defect": "In12 Ga48 Zn12 O102", "side_Å": 12.91, "film's_density_g/cm³": 5.53}, "charge": "−1", "hydrogen_is": "a hydroxyl", "atoms_within_4_Å_of_the_defect_or_described_below,_by_their_numbers_in_this_cell,_xyz_in_Å": "H 174: 0.00 0.00 0.00; O 90: 0.93 0.05 -0.34; O 143: -1.53 -0.28 0.24; Ga 46: 1.08 0.86 -2.00; Zn 65: 2.34 -1.16 0.19; In 0: -1.57 -2.24 -0.56; In 11: -1.60 -0.58 2.37; O 78: 0.51 0.11 2.99; Ga 51: -3.13 0.32 -0.49; O 166: -1.23 -2.51 1.62; O 112: 0.32 -3.06 -1.06; O 161: 0.47 -0.33 -3.24; O 109: 0.29 2.47 -2.28; O 102: 2.01 -2.15 1.88; O 146: -2.66 1.88 -1.32; Zn 60: 0.95 -2.16 -2.65; O 148: 2.91 0.84 -2.04; O 144: 3.27 1.34 0.92; O 84: 0.82 2.90 2.10; O 142: 2.75 -2.00 -1.66; O 96: -3.43 -1.17 -1.45; Zn 68: -2.00 3.43 -0.33; In 6: -2.71 2.10 2.70", "about_this_form": ["Its H is bonded as at charge +1, and metals nearby trap the two further electrons. Except in Ga-rich films with no In, such forms nearly always lie over their site's form at +1 in HSE06, even with the Fermi level at the conduction edge."], "nuclei": [{"nucleus": "²H of atom 174", "is": "a hydroxyl's H", "neighbours_(and_how_many_O_each_metal_has)": "nearest O at 0.994 and 1.58 Å; its O has Ga at 1.86 Å (4 O), Zn at 1.93 Å (4 O)", "C_Q_MHz": {"r²SCAN": 0.2, "LAK": 0.198, "HSE06": 0.2}, "η": {"r²SCAN": 0.1, "LAK": 0.1, "HSE06": 0.1}}, {"nucleus": "¹⁷O of atom 90", "is": "a hydroxyl's O", "neighbours_(and_how_many_O_each_metal_has)": "Ga at 1.86 Å (4 O), Zn at 1.93 Å (4 O); H at 0.994 Å", "from_the_defect_Å": 0.99, "in_the_perfect_film": "Ga at 1.87 Å (4 O), Zn at 1.92 Å (4 O), In at 2.21 Å (6 O)", "moved_from_there_Å": 0.97, "in_the_perfect_film_in_r²SCAN": {"C_Q_MHz": 4.65, "η": 0.47}, "C_Q_MHz": {"r²SCAN": 6.41, "LAK": 6.21, "HSE06": 6.56}, "η": {"r²SCAN": 0.39, "LAK": 0.46, "HSE06": 0.39}}, {"nucleus": "¹¹⁵In of atom 6", "is": "a metal with a share of the trapped electrons", "neighbours": "O at 2.13, 2.17, 2.20 and 2.63 Å; nearest metal In at 2.92 Å", "from_the_defect_Å": 4.36, "in_the_perfect_film": "O at 2.03, 2.07, 2.12, 2.15 and 2.26 Å; nearest metal Ga at 2.97 Å", "moved_from_there_Å": 0.29, "s_electrons_gained_in_r²SCAN": 0.18, "in_the_perfect_film_in_r²SCAN": {"C_Q_MHz": -241, "η": 0.91}, "C_Q_MHz": {"r²SCAN": -269, "LAK": -284, "HSE06": -288}, "η": {"r²SCAN": 0.56, "LAK": 0.53, "HSE06": 0.56}}, {"nucleus": "¹¹⁵In of atom 11", "is": "a metal with a share of the trapped electrons", "neighbours": "O at 2.11, 2.14, 2.15, 2.31 and 2.51 Å; nearest metal In at 2.92 Å", "from_the_defect_Å": 2.91, "in_the_perfect_film": "O at 2.05, 2.06, 2.07, 2.21 and 2.46 Å; nearest metal Ga at 3.18 Å", "moved_from_there_Å": 0.21, "s_electrons_gained_in_r²SCAN": 0.06, "in_the_perfect_film_in_r²SCAN": {"C_Q_MHz": 197, "η": 0.56}, "C_Q_MHz": {"r²SCAN": 314, "LAK": 317, "HSE06": 329}, "η": {"r²SCAN": 0.26, "LAK": 0.29, "HSE06": 0.27}}], "other_atoms_within_4_Å": {"columns": "the atom (and its neighbours), its distance from the defect in Å, C_Q in MHz in the perfect film in r²SCAN, the same here in r²SCAN, LAK and HSE06, and η here in r²SCAN", "rows": ["O 143 (In2Ga) 1.58 5.09 2.45 2.27 2.55 0.41", "Ga 46 (4 O) 2.43 -11.0 11.1 11.2 11.7 0.84", "Zn 65 (4 O) 2.62 33.5 25.3 25.8 25.5 0.61", "In 0 (6 O) 2.79 -197 128 126 135 0.92", "O 78 (InGa2) 3.04 5.82 5.70 5.30 5.91 0.18", "Ga 51 (4 O) 3.18 18.4 12.3 12.3 12.7 0.91", "O 166 (In2Ga) 3.23 5.91 5.09 4.73 5.31 0.45", "O 112 (InGaZn, was InGaZn2) 3.25 -3.11 4.93 4.66 5.08 0.55", "O 161 (Ga2Zn) 3.29 4.47 4.62 4.18 4.87 0.47", "O 109 (Ga2Zn) 3.37 4.77 4.32 4.02 4.47 0.72", "O 102 (Ga2Zn) 3.49 6.57 6.35 5.98 6.53 0.69", "O 146 (Ga2Zn) 3.51 5.69 5.96 5.65 6.09 0.22", "Zn 60 (4 O) 3.54 26.0 22.1 22.4 22.4 0.78", "O 148 (InGa2) 3.65 4.80 4.63 4.30 4.81 0.33", "O 144 (Ga3) 3.65 4.15 3.91 3.69 4.04 0.57", "O 84 (InGa2) 3.67 5.58 5.15 4.78 5.38 0.38", "O 142 (InGaZn2) 3.78 -1.11 -1.44 -1.35 -1.52 0.64", "O 96 (InGa2) 3.91 5.64 3.73 3.45 3.87 0.94", "Zn 68 (4 O) 3.99 34.8 33.3 33.9 33.8 0.76"]}, "run_times": ["r²SCAN ground state, with core levels and field gradients, in VASP, 2 runs (174 to 175 atoms): 453 to 898 s each on 16 vCPUs (AMD EPYC).", "LAK ground state, with core levels and field gradients, in VASP (175 atoms): 887 s on 16 vCPUs (AMD EPYC).", "HSE06 ground state, with core levels and field gradients, in VASP (175 atoms): 2,921 s on 16 vCPUs (Intel Xeon)."]}